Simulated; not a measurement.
{"formula": "Sn6AsSe3S2", "space_group": "C2/m", "property": "optical response and colour of a metal", "method": {"name": "r²SCAN+rVV10", "program": "dft", "known_error": "In our tests on 21 metals, its reflectance near 633 nm missed the measured one by 4 percentage points in the median, but by 19 to 28 in copper, TiN and AuAl₂, and in an earlier test by 38 in VN."}, "notes": ["The spectrum is that of independent particles, without local fields or spin–orbit coupling. The free electrons' damping isn't calculated, but taken as 0.1 eV. The transitions between bands are smeared by 0.1 eV, and their lifetimes, which would smooth peaks and dips, are left out.", "A reflectance is a flat surface's at normal incidence, and the colour is that of its mirror reflection in daylight. They and ε are means over polarisations. The film is free-standing and has that mean ε, and the sunlight is AM1.5G. The sphere is far smaller than the wavelength, and a value for a range is a mean over photon energy.", "The lowest plasmon is taken as the first energy at which ε₁ rises through zero with an ε₂ under 2, or under 5 if that zero is sharp. The strongest peak of energy loss can lie far higher. Over 8 eV ε₁ often grazes zero, so the plasmon can be many eV wide, and another zero could have counted. Its energy hasn't been tested against measurement."], "structure": {"cell": {"a": 7.167, "b": 12.455, "c": 7.185, "beta": 109.31}, "sites": [["Sn", "4i", 0.248, 0, 0.7562], ["Sn", "8j", 0.2443, 0.1651, 0.2374], ["As", "2a", 0, 0, 0], ["Se", "2d", 0, 0.5, 0.5], ["Se", "4h", 0, 0.1614, 0.5], ["S", "4g", 0, 0.3303, 0]], "relaxed_in": "r²SCAN+rVV10", "starting_structure": "a calculated one from the Alexandria database"}, "values": {"unscreened_plasma_energy_of_free_electrons_eV": 3.66, "least_unscreened_plasma_energy_over_polarisations_eV": 3.39, "polarisation_of_plasmon_and_onset": "in the direction in which the crystal conducts best", "lowest_plasmon_eV": 15.89, "interband_onset_eV": null, "reflectance_percent": {"450 nm": 67, "550 nm": 63, "633 nm": 58, "650 nm": 57}, "permittivity_at_633_nm": {"ε1": 18, "ε2": 35}, "interband_ε2": {"0.5 eV": 19, "0.75 eV": 7.7, "1 eV": 9.0, "1.25 eV": 16, "1.5 eV": 24, "2 eV": 36, "3 eV": 18, "5 eV": 4.9}, "colour_CIELAB": {"L*": 83, "a*": -3, "b*": -3, "C*": 4}, "sunlight_absorbed_by_an_opaque_piece_percent": 43, "daylight_through_a_10_nm_film_percent": 10, "width_of_hyperbolic_range_eV": 0.0, "absorption_of_a_small_sphere_in_water_um2_per_um3": {"400 to 700 nm": 8.5, "700 to 1350 nm": 2.7}, "mean_interband_ε2_from_800_to_2500_nm": 14}, "ground_state": {"method": "r²SCAN+rVV10", "program": "dft", "energy_above_hull_meV_per_atom": 69, "magnetic_order": "none"}, "notes_on_the_results": {"notes": ["The free electrons' plasma energy is 3.66 eV (3.9 at 30° from c, 3.6 at 50° from a and 3.4 along b). The plasmon is given for light polarised in the direction in which the crystal conducts best. That polarisation's ε₁ first rises through zero at 0.83 eV, but with an ε₂ of 11 that is too damped to count as a plasmon. The lowest zero that is sharp, or has little loss, is the plasmon at 15.89 eV.", "Up to 8 eV, the mean ε₂ of the transitions between bands has local peaks of 42 at 2.2 eV and 4.4 at 7.4 eV. For light polarised in the direction in which the crystal conducts best, the ε₂ of the transitions between bands is already over 1 at 0.3 eV, the lowest energy that is looked at, so no onset is given. A clear window, in which it stays under 1 just above the plasmon, is looked for only where the plasmon lies under 5 eV.", "At 633 nm, depending on the polarisation, the reflectance runs from 57 to 59%, a contrast of 2 points.", "Between 0.5 and 5 eV, a small sphere of it in water absorbs with its most prominent peak at 0.77 eV, where its cross-section for each volume is 6.4 μm² per μm³ and ε is −1.9 + 10i for the polarisation that absorbs most. By 5 eV that cross-section has risen further, to 99. The sphere's plasmon needs ε₁ near −3.5 and a small ε₂.", "From 0.73 eV to 0.83 eV, ε₁ is negative for one polarisation and positive for another, and that is the widest of several such stretches. But to count as hyperbolic it has to be larger in size than ε₂ in both, and no such range is 0.05 eV wide. Within that stretch it comes nearest at 0.77 eV, where ε is −6.0 + 12i at 28° from c and 4.6 + 8.1i at 47° from a."]}, "run_times": {"this_property": ["r²SCAN+rVV10 single point with independent-particle optics (12 atoms, 6×6×6 k-mesh, 164 bands, k·p interpolation between the k-points): 60 s on 16 vCPUs (AMD EPYC)."]}}